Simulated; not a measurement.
{"formula": "PtAs2", "space_group": "Pa-3", "property": "an insulator's quasiparticle gap, with spin–orbit coupling", "method": {"name": "G₀W₀ with spin–orbit coupling, starting from the crystal as relaxed in r²SCAN", "program": "dft", "run_in": "G₀W₀ with spin–orbit coupling", "as_run": ["G₀W₀ from r²SCAN, by the DFT code, on the structure that r²SCAN relaxed in the DFT code, with the screening's full dependence on frequency and without phonons. Each band edge is then moved as spin–orbit coupling moves it in r²SCAN."], "by_quantity": ["band gap, least direct gap: G₀W₀ from r²SCAN, plus r²SCAN's shift by spin–orbit coupling"], "in_general": "One step of many-body perturbation theory corrects the band edges, usually r²SCAN's. With elements beyond Ni, each then moves as spin–orbit coupling moves it in r²SCAN. Excitons and phonons are left out. On 23 heavy-atom crystals it missed measured gaps by 0.2 eV on average and 0.9 at worst, mostly too wide. Beyond those, CsF's was 0.8 too narrow. Those tests extrapolated the basis, where this calculation takes the DFT code's correction for it, and their errors needn't hold where compact d or f levels form a band edge. The DFT code calculates the quasiparticle levels, and r²SCAN's with and without the coupling. Our own scripts extrapolate the first in k-points, apply the DFT code's correction for the incomplete basis, interpolate them onto the crystal's denser bands, and add the coupling's effect.", "caveats": ["No parameter was fitted to measurement, but r²SCAN is G₀W₀'s usual start here because it came nearest to measured gaps in tests, which may have included this crystal."]}, "notes": ["G₀W₀ from r²SCAN, by the DFT code, on the structure that r²SCAN relaxed in the DFT code, with the screening's full dependence on frequency and without phonons. Each band edge is then moved as spin–orbit coupling moves it in r²SCAN."], "caution": "Some of these results are doubtful; see the notes after them.", "values": {"band_gap_by_G₀W₀_plus_r²SCAN's_shift_by_spin–orbit_coupling_in_eV": 0.49, "least_direct_gap_by_G₀W₀_plus_r²SCAN's_shift_by_spin–orbit_coupling_in_eV": 1.16, "excess_of_the_least_direct_gap_over_the_band_gap_by_G₀W₀_plus_r²SCAN's_shift_by_spin–orbit_coupling_in_eV": 0.67}, "structure": {"cell": {"a": 6.009}, "sites": [["Pt", "4a", 0, 0, 0], ["As", "8c", 0.384, 0.384, 0.384]], "relaxed_in": "r²SCAN", "starting_structure": "a measured one from the Crystallography Open Database"}, "notes_on_the_results": {"notes": ["Band gap in G₀W₀, with spin–orbit coupling: 0.49 eV, indirect, from a point near k = (0.38, 0, 0.36) to R. The least direct gap is 1.16 eV, at R. Here k is in the reciprocal axes of the conventional cell. Without the coupling the band gap is 0.48 eV. The steps and the error that follow are of that gap.", "In r²SCAN, G₀W₀'s two edge states lie 0.36 eV apart. With bare exact exchange in place of r²SCAN's exchange and correlation they would lie 3.9 eV apart, so screening takes back 3.4 eV. The quasiparticles' weights Z are 0.79 at the top and 0.78 at the bottom.", "Convergence: 54 k-points, with the screening and the empty bands cut off at 100 eV, give an unconverged 0.92 eV between the final edge states. Extrapolating the mesh, from 32 and 54 points, changes that by +0.01 eV. The DFT code's own correction for the incomplete basis, taken from two further runs on that finer mesh, one without it and one with it and with the program's own choice of bands and screening cutoff, changes those states' separation by −0.46 eV. An edge lies between the mesh's points, where the correction is interpolated. The numerical error is about ±0.25 eV, mostly from the basis. That error's share from the basis isn't measured for this crystal, but is taken as 40% of the correction, and at least 0.25 eV.", "The compact d levels of Pt converge very slowly with the basis in GW, so where they form a band edge, the gap rests on the DFT code's correction for that basis, and may be off by a few tenths of an eV. But its accuracy isn't established for Pt, where the error may be larger."], "on_the_method": {"caveats": ["The compact d levels of Pt converge very slowly with the basis in GW, so where they form a band edge, the gap rests on the DFT code's correction for that basis, and may be off by a few tenths of an eV. But its accuracy isn't established for Pt, where the error may be larger.", "An edge lies between the mesh's points, where the correction is interpolated. The numerical error is about ±0.25 eV, mostly from the basis. That error's share from the basis isn't measured for this crystal, but is taken as 40% of the correction, and at least 0.25 eV."], "uncertainty_of_the_calculation": {"band gap": "0.25 eV"}}}, "run_times": {"this_calculation": ["G₀W₀@r²SCAN quasiparticle energies with their ground state (12 atoms, 32 k-points, 589 bands, 100 eV screening cutoff): 9.2 min on 4 vCPUs (AMD EPYC).", "G₀W₀@r²SCAN quasiparticle energies with their ground state (12 atoms, 54 k-points, 589 bands, 100 eV screening cutoff): 4.3 min on 16 vCPUs (AMD EPYC).", "G₀W₀@r²SCAN quasiparticle energies without the basis correction, with their ground state (12 atoms, 54 k-points, 589 bands, 100 eV screening cutoff): 68 s on 4 vCPUs (Intel Xeon).", "G₀W₀@r²SCAN quasiparticle energies with the basis correction, with their ground state (12 atoms, 54 k-points, 409 bands, 100 eV screening cutoff): 68 s on 4 vCPUs (Intel Xeon).", "r²SCAN single point with band energies, 2 runs (12 atoms, 5×5×5 k-mesh): 7 s (bands at 8 k-points) and 11 s (bands at 2 k-points) on 4 vCPUs (AMD EPYC).", "r²SCAN+SOC single point with band energies (12 atoms, 5×5×5 k-mesh, with a search for the band edges over many further k-points): 2.6 min on 16 vCPUs (AMD EPYC).", "Together these used 2.6 vCPU-hours."]}}